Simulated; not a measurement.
{"formula": "K2HfSi3O9", "space_group": "P6_3/m", "property": "orbital make-up of the electronic states", "method": {"name": "r²SCAN, with Löwdin's projections of the states", "program": "our DFT code", "known_error": "In our tests on 61 crystals, our DFT code and VASP agreed within 0.05 eV on a centre and 1 point on a share nine times in ten, but another choice of orbitals often changes a share by 10 to 60% of itself, and typically moves a centre by 0.1 eV, or by 0.3 for an early metal's d and 0.7 for a metal's p."}, "notes": ["Our DFT code projects the states on free atoms' orbitals, made orthogonal by Löwdin's method, and our own script averages over energy, so counts and shares are approximate.", "A shell's centre is the mean energy of the middle 80% of its filled states, over all its element's atoms, and its marks are the means around their 10% and 90% points. Its count includes its share of the bonds, so a formally empty shell has one too.", "What a shell has below the lowest energy that is counted, as in the 2s bands of N, O and F, is left out, so its count can be short.", "Energies are from the valence-band top, and states are counted down to −12 eV, or −17 for K 3p. A shell may have gaps between its marks, so its centre is a mean and needn't be a level. Weight in a distant band can pull a mark far out, and the centre too.", "The shares of the highest filled and the lowest empty state are means over any states that are degenerate with them. Those within 0.3 eV can differ, since a flatter band nearby can outweigh that state.", "These states are calculated without spin–orbit coupling, which would split Hf 5d.", "The remaining notes are on the crystal's structure and ground state.", "The gap in r²SCAN is typically 20 to 30% too narrow, by our tests."], "caution": "Some of these results are doubtful; see the notes after them.", "values": {"filled_shells": {"K 3p": {"electrons_per_atom": 6.0, "centre_eV": -11.42, "lower_mark_eV": -11.6, "upper_mark_eV": -11.3}, "Hf 5d": {"electrons_per_atom": 1.7, "centre_eV": -3.07, "lower_mark_eV": -5.0, "upper_mark_eV": -1.3}, "Si 3p": {"electrons_per_atom": 0.9, "centre_eV": -4.11, "lower_mark_eV": -6.5, "upper_mark_eV": -1.5}, "O 2p": {"electrons_per_atom": 5.1, "centre_eV": -2.31, "lower_mark_eV": -5.6, "upper_mark_eV": -0.4}}, "shares_within_0.3_eV_of_the_valence_band_top_percent": {"O 2p": 97, "Hf 5d": 1, "the rest": 2}, "shares_within_0.3_eV_of_the_conduction_band_bottom_percent": {"O 2p": 2, "Hf 5d": 1, "Si 3p": 1, "the rest": 96}, "shares_of_the_highest_filled_state_percent": {"O 2p": 97, "Hf 5d": 1, "the rest": 1}, "shares_of_the_lowest_empty_state_percent": {"O 2p": 1, "the rest": 99}}, "structure": {"cell": {"a": 6.914, "c": 10.197}, "sites": [["K", "4f", "1/3", "2/3", 0.0549], ["Hf", "2b", 0, 0, 0], ["Si", "6h", 0.385, 0.1246, 0.25], ["O", "6h", 0.4845, 0.3962, 0.25], ["O", "12i", 0.0168, 0.7628, 0.6161]], "relaxed_in": "r²SCAN", "starting_structure": "a calculated one from the Open Quantum Materials Database"}, "ground_state": {"method": "r²SCAN", "program": "our DFT code", "energy_above_hull_meV_per_atom": 0, "magnetic_order": "none"}, "notes_on_the_results": {"notes": ["The highest energy at which K 3p holds most of the states is −11.32 eV, and the next band begins 1.65 eV above that.", "The rest of the states lies in shells that aren't named, such as most elements' outer s, or in no orbital, as between the atoms. At the conduction-band bottom it is so large that the named shells are a poor description. Most metals' empty p shells aren't projected on, so their neighbours' counts and shares take in part of that weight."]}, "run_times": {"this_property": ["Our DFT code, r²SCAN single point with density of states (30 atoms, 75 k-points, 600-point k-mesh for the density of states): 22 s on 16 vCPUs (AMD EPYC)."]}}